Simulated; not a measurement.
{"material": "amorphous B₃₇Si₃₇Al₂₆ oxide", "nominal_atomic_percent": {"Al": 9.68, "B": 13.78, "O": 62.76, "Si": 13.78}, "how_its_cells_were_made": "The learned potential PET-MAD-S 1.6 cooled 6 melts of about 102 atoms (starting temperature 4100 to 4400 K) at 110 to 120 K/ps, with its pressure corrected to DFT's, to 45% of their starting temperature, and then to 300 K in a few ps. VASP, in r²SCAN+rVV10 without spin, then relaxed each glass's atoms and volume at 0 K. Springs kept the hot anions from pairing. So fast a quench leaves more disorder than a real glass has, and the composition may really crystallise or unmix.", "cell": "Number 2 of 6. One cell's values scatter about the glass's.", "atoms_in_the_cell": {"Al": 10, "B": 14, "O": 64, "Si": 14}, "structure": {"method": "A learned potential's quench, last relaxed in r²SCAN+rVV10 by our DFT code.", "cubic_cell_side_angstrom": 11.417, "positions_angstrom": {"Al": [[8.71, 9.96, 6.35], [9.99, 0.06, 9.25], [8.31, 4.68, 3.65], [0.5, 9.25, 10.83], [8.76, 3.95, 7.05], [4.62, 10.54, 2.89], [10.76, 9.14, 2.02], [4.43, 9.15, 10.42], [1.57, 10.48, 3.72], [6.66, 0.51, 5.02]], "B": [[2.05, 3.61, 2.01], [4.11, 3.83, 7.3], [11.16, 8.52, 6.71], [0.62, 7.53, 8.77], [7.22, 5.69, 5.52], [10.92, 0.38, 2.43], [4.97, 8.65, 7.94], [6.44, 2.55, 2.84], [11.29, 2.59, 1.64], [1.88, 6.05, 2.04], [6.4, 7.16, 3.49], [1.74, 3.39, 6.67], [5.28, 1.61, 7.34], [0.45, 7.99, 4.59]], "O": [[9.48, 11.23, 7.52], [11.29, 8.48, 8.07], [2.85, 2.71, 1.41], [1.9, 2.2, 6.01], [4.74, 2.74, 6.78], [0.3, 10.82, 9.9], [1.34, 1.89, 9.81], [1.02, 9.2, 1.15], [1.11, 7.91, 9.96], [11.22, 2.87, 0.31], [7.27, 9.19, 5.91], [9.8, 5.11, 3.01], [6.61, 6.11, 9.3], [0.51, 3.87, 6.96], [9.2, 2.39, 6.52], [4.74, 8.89, 6.6], [6.3, 8.53, 8.39], [5.9, 8.05, 11.03], [6.61, 7.24, 2.16], [2.05, 11.1, 5.24], [10.32, 9.0, 0.09], [9.99, 8.88, 6.13], [10.2, 1.74, 9.48], [4.9, 1.3, 8.62], [9.92, 7.68, 2.39], [8.46, 0.08, 5.34], [8.18, 4.7, 5.47], [4.07, 0.58, 2.26], [3.0, 9.67, 2.9], [11.08, 0.73, 5.63], [2.55, 4.88, 2.21], [10.44, 1.65, 2.16], [10.11, 10.72, 2.3], [5.51, 10.5, 4.51], [7.12, 6.14, 4.16], [2.95, 11.29, 9.72], [8.82, 10.59, 10.11], [2.8, 4.13, 7.07], [5.51, 9.57, 1.81], [5.32, 10.63, 10.31], [4.77, 4.78, 8.04], [8.34, 8.0, 10.01], [6.12, 0.83, 6.62], [6.53, 6.07, 6.59], [9.83, 5.13, 7.66], [7.89, 9.2, 0.85], [1.23, 0.29, 7.68], [2.61, 7.21, 2.14], [0.81, 8.22, 5.9], [6.45, 1.47, 3.66], [4.0, 8.56, 8.84], [0.48, 9.03, 3.68], [0.78, 3.28, 2.4], [0.83, 0.24, 2.74], [0.54, 6.09, 1.76], [0.09, 6.73, 4.24], [11.41, 4.14, 9.52], [3.33, 8.96, 0.27], [5.6, 7.94, 4.25], [4.44, 1.56, 11.18], [7.3, 3.92, 7.96], [7.39, 3.51, 2.95], [5.49, 2.75, 1.87], [0.76, 6.27, 8.24]], "Si": [[4.23, 1.88, 1.34], [1.51, 0.39, 9.26], [6.82, 7.65, 9.64], [2.53, 8.72, 1.6], [1.24, 0.73, 6.11], [11.35, 4.91, 8.09], [6.32, 5.16, 8.02], [9.6, 0.92, 6.24], [4.47, 0.52, 9.96], [10.75, 6.38, 2.82], [11.34, 2.67, 10.15], [6.47, 8.54, 1.16], [5.78, 9.1, 5.38], [8.83, 9.25, 10.96]]}}, "density": {"method": "The volume that VASP's r²SCAN+rVV10 gave after the learned potential's quench.", "known_error": "It was 4% from the measured density (root mean square) in 45 oxide glasses and dense films.", "g_per_cm3": 2.05}, "thermal_conductivity": {"method": "Calculated by the harmonic theory of Allen and Feldman, in r²SCAN+rVV10 without spin, by our plane-wave PAW DFT code. That relaxed the cell's atoms again at its volume, to 0.003 eV/Å, and found its force constants by perturbation theory, at 500 eV and Γ. They were interpolated to 4×4×4 wavevectors, with the long-ranged forces of the Born charges. A mode's diffusivity sums its couplings to the others by the heat flux, and we gave that sum's delta function a Gaussian's standard deviation of 1.7 meV, which is four spacings of the lower half of the modes. The modes have Bose–Einstein statistics, and the structure is frozen at every temperature. Anharmonicity, the long free paths of sound waves, any electrons' heat and a film's interfaces are left out.", "known_error": "It usually reads low, and it failed its check on films. For about 55 bulk oxide glasses at room temperature, it gave a median 0.8 of the measured value, and 0.65 to 1.1 for eight in ten. About a quarter of those were measured as diffusivities, which we multiplied by our own heat capacities. For 19 oxide and nitride films the median was 0.8 too, but that range was 0.5 to 1.6, and it predicted the changes between one laboratory's films no better than assuming none. In–Zn and In–Ga–Zn oxides read 0.45 to 0.75, and no oxide of Hf or Zr could be checked. Other temperatures are nearly unchecked, and the cold values can be much lower still, as Si₃N₄'s was at 100 K.", "at_300_k_w_per_m_k": 0.691, "along_x_y_and_z_at_300_k_w_per_m_k": [0.673, 0.74, 0.661], "by_temperature_w_per_m_k": {"100 K": 0.35, "150 K": 0.476, "200 K": 0.568, "250 K": 0.638, "300 K": 0.691, "400 K": 0.766, "500 K": 0.815, "600 K": 0.849}}, "dielectric_response": {"method": "Perturbation theory in r²SCAN+rVV10 by our DFT code, on a shifted 2×2×2 mesh, with the ions' part from the harmonic modes at Γ. One soft mode can dominate that part in a cell.", "known_error": "These weren't themselves checked against measurements. In 356 oxide cells both constants were a median 2% above those of a method in VASP, whose static constant erred by about 25% against measured oxides. That one was 1.6 to 1.8 times too high for five of nine films with much La or Zr, and only 0.4 to 0.6 of the four highest measured constants, those of Nb₂O₅, SrTa₂O₆, LaLuO₃ and a bismuth borate.", "electronic_dielectric_constant": 2.13, "static_dielectric_constant": 4.08, "mean_born_charges_e": {"Al": 2.65, "B": 2.17, "O": -1.58, "Si": 3.15}}, "run_times": ["r²SCAN+rVV10 relaxation, perturbation theory with a field and Allen–Feldman sums in our DFT code (102 atoms): 454 s on 16 vCPUs (AMD EPYC)."]}